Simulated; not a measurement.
{"series": "Guests put into the same voids of amorphous Ni₅₀Ta₅₀, in which only the guest changes", "guest": "Ga", "host": "amorphous Ni₅₀Ta₅₀", "what": "One extra Ga atom, put in turn into each cell's roomiest void and the roomiest that lies 4.5 Å or more from that, and the lowest way that was found out of the place in which it comes to rest. That can be the site of a host atom, which it has pushed away. These are single hops, often uphill or with neighbours moving too, and not a path across the film.", "method": "Plane-wave PAW DFT in our DFT code, in neutral cells at the host's own lattice, with a Gaussian smearing of 0.1 eV and no vibrational terms. r²SCAN relaxed the atoms to about 0.025 eV/Å, and ran climbing-image elastic bands to 0.06, at the one k-point (¼, ¼, ¼) and without the program's default test that a top has only one unstable direction. Its energies are single points with a search for lower electronic states, on a shifted 2×2×2 mesh, with a smooth cutoff centred on 510 eV, and are extrapolated to no smearing. PBEsol and RPBE have the same structures, scaled to the host's volume in that functional, with no relaxation or search of their own, so a very low barrier can come out negative. They start from r²SCAN's state, or for a foreign guest from V to Ni afresh, with a moment on it.", "search": "The learned potential PET-MAD-S 1.6 let the guest fall, up to six times, to any lower state that it found within 2 Å or behind a barrier under 0.3 eV. It then pulled it in up to 16 directions until it rested in a well 2 Å or more away, and relaxed up to six of those paths. r²SCAN ran up to four of the lowest. From r²SCAN's start, another learned potential then made bands to up to 32 points around the guest, and r²SCAN ran up to three of the lowest. Where r²SCAN met a lower start, both searches proposed again from there, for up to six rounds in all. r²SCAN's lowest band from the last start that moves the guest 1.8 Å or more is given, with any that ends in a well preferred. In 1 of the voids a like guest's result pointed to a much lower path or site, so its path, or its whole structure with this guest in its place, was tried too, with more rounds from any lower start. ", "definitions": "The solution energy is the cell's with the guest, less the host's and that of an atom of the guest's element. Where the host relaxed to a lower state once the guest was taken out, that state is the reference (host_settled_by_eV). The barrier is the path's top over its start, and the top over the element is the sum of those two. Any settling of the glass along the path counts in its top and end. An element's reference is its crystal, relaxed in each functional: orthorhombic (α) Ga. A rate is (kT/h) exp(−barrier/kT), with that prefactor assumed, for a guest that is already at the start. It ignores the hop back, and so is no rate of diffusion. Neighbours lie within 0.45 Å of the sum of the two covalent radii. Charges and volumes are Bader's, and are null where the program warned of unstable basins at or beside the guest, and for Be, whose charges proved erratic. Moments are Hirshfeld's, and in a host that is otherwise no magnet a small one on the cell alone may be an artefact. atoms_near lists those within 3.6 Å of the guest, by their x, y and z from it in Å. band is at the one k-point, and gives each image's distance of the guest from its start in Å, and its energy in eV. Of the other bands, an unfinished one was usually stopped as too high, so its top is no saddle, and one to no well ends under 0.05 eV below its top. band's_warnings are the program's own codes. estimated_change_at_a_relaxed_volume_eV comes from the pressures and the bulk modulus, and isn't included in any value.", "lab_check": "This missed its check. In 16 scored cases in glasses of metals alone, the main method's mean barrier was on average 48% from the measured activation energy of diffusion (Hahn et al., 1987; Dörner and Mehrer, 1991; Sharma et al., 1994; Faupel et al., 2003; Rigoni et al., 2024), and too low in all, where our mark was 20%. So these single hops' barriers and rates shouldn't be taken for those of long-range diffusion. Changes between guests in one glass were off by a mean of 0.18 eV, or 65% of their measured size, and 8 of the 8 over 0.3 eV had the right sign. Ag's mean barrier in CuZr was 32% over a doubtful measurement that we had set aside beforehand. No solution energy was checked.", "known_errors": "Sites differ, so in nitrides and carbides a case's mean solution energy has a standard error of about 0.24 eV (34% of its typical size), and its mean barrier one of 0.23 eV (18%). In other hosts those are 0.16 eV (26%) and 0.18 eV (16%). A missed path leaves a barrier too high, and a missed site leaves a solution energy too high and usually its barrier too low. A settling of the glass that no run exposed counts as binding, and leaves a solution energy too low. The later rounds of the search lowered the first round's top by over 0.1 eV in 161 of 791 voids. In 5% of hops the motion across the top is chiefly the host's, so the barrier of the guest's own step may differ. In 15 cases, a search twice as hard from another seed moved 90 solution energies by a mean of 0.24 eV (31% of their mean size): 22 down and 14 up by over 0.1 eV, and at worst by 2.0. It moved 88 barriers by a mean of 0.29 eV (22% of their mean size): 22 down and 24 up by over 0.1 eV, and at worst by 2.5. It moved those 15 cases' mean barriers by a mean of 0.16 eV (12% of their mean size). Going from the one k-point to the mesh moved 1309 barriers of voids and vacancies by a mean of 0.05 eV (5% of their mean size), and a 3×3×3 mesh then moved 16 voids' barriers by a mean of 0.02 eV (1% of their mean size). VASP's r²SCAN, on the same structures, differed from 23 barriers by a mean of 0.005 eV (0.5% of their mean size). The test of a top's order left 13 voids' barriers unchanged, 12 of them in metallic glasses. Three more, in trial cells of nitrides, gave no comparison, as the repeat found a lower start. No larger cell was tried.", "the_host": {"cells": "3 periodic cells with no surface, chosen from four or five for a low energy and no strong Bragg peak, though so small a cell can be partly ordered or demixed. Learned potentials quenched them from the melt (NEP89, under 1 GPa, at about 2 and 8 K/ps). The learned PET-MAD-S 1.6 annealed each briefly and kept whichever of 450 or more local disturbances, swaps of unlike atoms among them, lowered it, and r²SCAN relaxed it to about zero stress. Such a glass can still settle further, and a deposited film can be more porous, less pure or crystalline.", "atoms_in_a_cell": {"Ni": 50, "Ta": 50}, "in_r²SCAN_without_spin": {"density_g_cm3": 13.91, "one_cell's_rough_bulk_modulus_GPa": 230, "states_at_the_Fermi_level_per_eV_and_atom": 0.83, "mean_Bader_charges_e": {"Ni": -0.81, "Ta": 0.81}}}, "over_the_voids": {"solution_energy_eV": {"count": 6, "mean": {"r²SCAN": -0.01, "PBEsol": -0.05, "RPBE": 0.11}, "r²SCAN's_range": [-0.51, 0.5], "r²SCAN's_standard_error": 0.15, "methods'_agreement_beyond_0.05_eV": {"on_each_member's_sign": {"agree": 4, "disagree": 1, "too_close_to_tell": 1}, "on_each_pair's_order": {"agree": 14, "disagree": 0, "too_close_to_tell": 1}}}, "barrier_eV": {"count": 6, "mean": {"r²SCAN": 1.25, "PBEsol": 1.19, "RPBE": 1.07}, "r²SCAN's_range": [0.8, 1.96], "r²SCAN's_standard_error": 0.21, "methods'_agreement_beyond_0.05_eV": {"on_each_member's_sign": {"agree": 6, "disagree": 0}, "on_each_pair's_order": {"agree": 12, "disagree": 0, "too_close_to_tell": 3}}}, "top_over_the_element_eV": {"count": 6, "mean": {"r²SCAN": 1.24, "PBEsol": 1.14, "RPBE": 1.18}, "r²SCAN's_range": [0.83, 1.79], "r²SCAN's_standard_error": 0.13, "methods'_agreement_beyond_0.05_eV": {"on_each_member's_sign": {"agree": 6, "disagree": 0}, "on_each_pair's_order": {"agree": 11, "disagree": 1, "too_close_to_tell": 3}}}}, "voids": [{"cell": 1, "took_the_site_of_a_host_atom": "Ni", "solution_energy_eV": {"r²SCAN": -0.16, "PBEsol": -0.19, "RPBE": 0.0}, "barrier_eV": {"r²SCAN": 1.23, "PBEsol": 1.29, "RPBE": 1.21}, "top_over_the_element_eV": {"r²SCAN": 1.07, "PBEsol": 1.1, "RPBE": 1.21}, "end_over_start_eV": {"r²SCAN": 0.39, "PBEsol": 0.38, "RPBE": 0.37}, "log10_of_the_hop's_rate_per_s": {"100 °C": {"r²SCAN": -3.7, "PBEsol": -4.5, "RPBE": -3.4, "spread": 1.1}, "400 °C": {"r²SCAN": 3.9, "PBEsol": 3.5, "RPBE": 4.1, "spread": 0.6}}, "in_r²SCAN": {"start's_distance_from_the_void_Å": 1.0, "at_the_start": {"neighbours": {"Ni": {"count": 3, "shortest_Å": 2.34, "mean_Å": 2.36}, "Ta": {"count": 7, "shortest_Å": 2.61, "mean_Å": 2.79}}, "charge_e": -0.47, "volume_Å³": 14.2, "moment_μB": 0.0, "atoms_near": "Ni 1.09 -1.16 -1.72; Ni 1.13 1.35 -1.58; Ni -2.23 0.28 0.75; Ta -0.21 -0.78 2.48; Ta 1.85 1.52 1.08; Ta -1.49 -0.26 -2.16; Ta -1.04 -2.53 -0.46; Ta -0.88 2.21 1.65; Ta 1.31 -2.37 1.08; Ni 2.90 -0.07 -0.60; Ta -1.31 2.45 -1.38; Ni 2.88 -0.53 1.79; Ni 0.84 3.44 -0.27"}, "host_atoms_displaced_over_1_Å_at_the_start": {"Ni": 2}, "rise_in_the_cell's_pressure_on_insertion_GPa": 2.03, "estimated_change_at_a_relaxed_volume_eV": {"solution_energy": -0.08, "barrier": -0.05}, "at_the_top": {"neighbours": {"Ni": {"count": 3, "shortest_Å": 2.22, "mean_Å": 2.37}, "Ta": {"count": 6, "shortest_Å": 2.53, "mean_Å": 2.72}}, "charge_e": -0.43, "volume_Å³": 14.1, "moment_μB": 0.0, "atoms_near": "Ni -1.44 1.57 0.62; Ni 1.63 -0.22 -1.62; Ta 0.59 0.25 2.45; Ni -2.39 -0.45 -0.87; Ta -0.46 -2.28 -1.19; Ta -0.69 0.72 -2.43; Ta 2.01 -1.49 0.90; Ta -2.27 -0.63 1.73; Ni -0.14 -2.28 1.84; Ta 2.06 2.08 0.56; Ni 1.68 2.24 -1.94"}, "moving_most_across_the_top": "the guest", "at_the_end": {"neighbours": {"Ni": {"count": 5, "shortest_Å": 2.28, "mean_Å": 2.44}, "Ta": {"count": 5, "shortest_Å": 2.57, "mean_Å": 2.7}}, "charge_e": -0.35, "volume_Å³": 13.5, "moment_μB": 0.0}, "jump_Å": 2.52, "neighbours_left_behind": 4, "other_atoms_that_moved_over_1_Å": ["Ni 1.6", "Ta 1.5"], "band": [[0.0, 0.0], [0.1, 0.06], [0.4, 0.34], [0.8, 0.89], [1.3], [1.7, 1.01], [1.9, 0.86], [2.3, 0.43], [2.5, 0.24]], "other_bands'_tops_eV": ["1.11", "1.11", "1.62 (unfinished)", "1.68 (unfinished)"], "moved_with_spin": false, "rise_in_the_cell's_pressure_from_start_to_top_GPa": 0.6}}, {"cell": 1, "doubts": ["Some of these results are doubtful; see the notes after them."], "solution_energy_eV": {"r²SCAN": 0.26, "PBEsol": 0.2, "RPBE": 0.39}, "barrier_eV": {"r²SCAN": 0.8, "PBEsol": 0.75, "RPBE": 0.68}, "top_over_the_element_eV": {"r²SCAN": 1.07, "PBEsol": 0.95, "RPBE": 1.07}, "end_over_start_eV": {"r²SCAN": 0.78, "PBEsol": 0.75, "RPBE": 0.66}, "log10_of_the_hop's_rate_per_s": {"100 °C": {"r²SCAN": 2.0, "PBEsol": 2.8, "RPBE": 3.7, "spread": 1.7}, "400 °C": {"r²SCAN": 7.1, "PBEsol": 7.5, "RPBE": 8.1, "spread": 1.0}}, "in_r²SCAN": {"start's_distance_from_the_void_Å": 0.9, "at_the_start": {"neighbours": {"Ni": {"count": 3, "shortest_Å": 2.32, "mean_Å": 2.43}, "Ta": {"count": 7, "shortest_Å": 2.54, "mean_Å": 2.83}}, "charge_e": -0.5, "volume_Å³": 14.8, "moment_μB": 0.0, "atoms_near": "Ni -0.12 -0.39 -2.29; Ni -2.32 0.23 0.63; Ta 0.76 -1.65 1.78; Ni 0.10 -2.40 -0.88; Ta -0.90 1.96 -1.44; Ta 1.32 2.28 0.61; Ta 2.31 -1.16 -1.02; Ta -0.73 1.02 2.54; Ni 2.38 0.13 1.80; Ta -2.34 -2.03 -0.04; Ni -2.58 -0.17 -1.87; Ta 2.13 1.36 -2.07; Ni -1.72 2.65 0.95"}, "host_atoms_displaced_over_1_Å_at_the_start": {"Ni": 1}, "rise_in_the_cell's_pressure_on_insertion_GPa": 2.01, "estimated_change_at_a_relaxed_volume_eV": {"solution_energy": -0.08, "barrier": -0.02}, "at_the_top": {"neighbours": {"Ni": {"count": 4, "shortest_Å": 2.37, "mean_Å": 2.51}, "Ta": {"count": 6, "shortest_Å": 2.5, "mean_Å": 2.72}}, "charge_e": -0.52, "volume_Å³": 14.3, "moment_μB": 0.0, "atoms_near": "Ni 1.49 -0.61 1.74; Ni -1.12 -1.10 -1.82; Ni -2.34 -0.42 0.62; Ta 0.26 2.15 1.24; Ta 1.28 -2.01 -0.83; Ta -1.91 1.27 -1.24; Ta -0.54 -2.07 1.68; Ta 1.52 0.34 -2.28; Ni 2.78 0.37 0.09; Ta -1.41 0.45 2.83; Ni -1.04 -3.22 -0.62; Ni -2.62 2.06 1.23; Ta 0.76 3.06 -1.68"}, "moving_most_across_the_top": "Ta, 2.8 Å from the guest", "at_the_end": {"neighbours": {"Ni": {"count": 3, "shortest_Å": 2.46, "mean_Å": 2.53}, "Ta": {"count": 6, "shortest_Å": 2.51, "mean_Å": 2.72}}, "charge_e": -0.52, "volume_Å³": 15.0, "moment_μB": 0.0}, "jump_Å": 2.2, "neighbours_left_behind": 5, "other_atoms_that_moved_over_1_Å": ["Ta 1.3", "Ta 1.2", "Ni 1.1", "Ta 1.0"], "band": [[0.0, 0.0], [0.2, 0.05], [0.3, 0.22], [0.4, 0.23], [0.6, 0.18], [0.8, 0.3], [1.0, 0.64], [1.3, 0.88], [1.6, 0.85], [1.9, 0.88], [2.2, 0.81]], "other_bands'_tops_eV": ["0.93", "1.62", "1.44 (unfinished)", "1.94 (unfinished)"], "moved_with_spin": false, "rise_in_the_cell's_pressure_from_start_to_top_GPa": 0.27}, "notes_on_the_results": {"doubts": ["The end lies under 0.05 eV below the top, on the band or in the single points, so the guest may fall straight back."]}}, {"cell": 2, "took_the_site_of_a_host_atom": "Ta", "solution_energy_eV": {"r²SCAN": 0.0, "PBEsol": -0.11, "RPBE": 0.07}, "barrier_eV": {"r²SCAN": 0.83, "PBEsol": 0.91, "RPBE": 0.8}, "top_over_the_element_eV": {"r²SCAN": 0.83, "PBEsol": 0.8, "RPBE": 0.87}, "end_over_start_eV": {"r²SCAN": 0.4, "PBEsol": 0.56, "RPBE": 0.42}, "log10_of_the_hop's_rate_per_s": {"100 °C": {"r²SCAN": 1.6, "PBEsol": 0.6, "RPBE": 2.1, "spread": 1.5}, "400 °C": {"r²SCAN": 6.9, "PBEsol": 6.3, "RPBE": 7.1, "spread": 0.8}}, "in_r²SCAN": {"start's_distance_from_the_void_Å": 1.7, "at_the_start": {"neighbours": {"Ni": {"count": 2, "shortest_Å": 2.48, "mean_Å": 2.65}, "Ta": {"count": 8, "shortest_Å": 2.59, "mean_Å": 2.84}}, "charge_e": -0.66, "volume_Å³": 16.5, "moment_μB": 0.0, "atoms_near": "Ni -0.22 2.32 -0.85; Ta 1.73 0.66 -1.82; Ta -1.19 -1.94 1.33; Ta -2.64 0.46 -0.01; Ta 2.46 -0.05 1.20; Ni 1.62 2.25 0.54; Ta -1.12 0.68 2.55; Ta -1.28 -1.68 -2.04; Ta 0.91 -2.79 -0.72; Ta -1.81 1.14 -2.42; Ni 1.43 -2.41 1.70; Ni -0.65 2.99 1.50; Ni 1.40 -1.65 -2.86"}, "host_atoms_displaced_over_1_Å_at_the_start": {"Ni": 2, "Ta": 2}, "rise_in_the_cell's_pressure_on_insertion_GPa": 2.14, "estimated_change_at_a_relaxed_volume_eV": {"solution_energy": -0.09, "barrier": -0.04}, "at_the_top": {"neighbours": {"Ni": {"count": 3, "shortest_Å": 2.43, "mean_Å": 2.48}, "Ta": {"count": 7, "shortest_Å": 2.47, "mean_Å": 2.71}}, "charge_e": -0.67, "volume_Å³": 14.9, "moment_μB": 0.0, "atoms_near": "Ni 1.65 1.73 -0.48; Ta -1.61 0.02 1.88; Ni -0.89 2.26 0.54; Ni -0.38 1.72 -1.79; Ta 0.72 -0.43 -2.42; Ta 2.51 -0.55 0.23; Ta -1.20 -2.48 0.24; Ta -2.57 -0.21 -1.01; Ta 1.22 1.34 2.18; Ta 0.75 -1.54 2.46; Ni 1.33 -2.98 0.45"}, "moving_most_across_the_top": "Ta, 2.6 Å from the guest", "at_the_end": {"neighbours": {"Ni": {"count": 5, "shortest_Å": 2.21, "mean_Å": 2.37}, "Ta": {"count": 6, "shortest_Å": 2.65, "mean_Å": 2.96}}, "charge_e": -0.12, "volume_Å³": 13.3, "moment_μB": 0.0}, "jump_Å": 2.93, "neighbours_left_behind": 5, "other_atoms_that_moved_over_1_Å": ["Ta 1.9", "Ni 1.3", "Ni 1.3", "Ni 1.2", "Ta 1.1"], "band": [[0.0, 0.0], [0.1, 0.2], [0.6, 0.62], [1.0, 0.81], [1.2, 0.82], [1.3, 0.56], [1.4, 0.35], [1.7, 0.41], [2.1, 0.43], [2.5, 0.56], [2.9, 0.47]], "band's_warnings": ["neb_end_point"], "other_bands'_tops_eV": ["2.51 (unfinished)", "2.57 (unfinished)", "2.91 (unfinished)"], "moved_with_spin": false, "rise_in_the_cell's_pressure_from_start_to_top_GPa": 0.48}}, {"cell": 2, "took_the_site_of_a_host_atom": "Ni", "solution_energy_eV": {"r²SCAN": -0.51, "PBEsol": -0.5, "RPBE": -0.26}, "barrier_eV": {"r²SCAN": 1.82, "PBEsol": 1.68, "RPBE": 1.48}, "top_over_the_element_eV": {"r²SCAN": 1.31, "PBEsol": 1.19, "RPBE": 1.22}, "end_over_start_eV": {"r²SCAN": 0.56, "PBEsol": 0.49, "RPBE": 0.34}, "log10_of_the_hop's_rate_per_s": {"100 °C": {"r²SCAN": -11.7, "PBEsol": -9.8, "RPBE": -7.1, "spread": 4.6}, "400 °C": {"r²SCAN": -0.5, "PBEsol": 0.6, "RPBE": 2.1, "spread": 2.6}}, "in_r²SCAN": {"start's_distance_from_the_void_Å": 1.8, "at_the_start": {"neighbours": {"Ni": {"count": 4, "shortest_Å": 2.32, "mean_Å": 2.51}, "Ta": {"count": 7, "shortest_Å": 2.71, "mean_Å": 2.84}}, "charge_e": -0.42, "volume_Å³": 15.0, "moment_μB": 0.0, "atoms_near": "Ni -1.43 1.21 -1.37; Ni 1.39 -0.50 1.94; Ni -0.34 2.49 0.12; Ta -0.91 0.76 2.44; Ta 0.80 -2.40 -1.03; Ni 1.51 1.76 1.48; Ta 2.75 -0.38 -0.18; Ta 0.96 0.91 -2.48; Ta -0.54 -2.15 1.90; Ta -2.70 -0.85 0.76; Ta -1.45 -1.17 -2.35"}, "host_atoms_displaced_over_1_Å_at_the_start": {"Ni": 1, "Ta": 1}, "rise_in_the_cell's_pressure_on_insertion_GPa": 2.08, "estimated_change_at_a_relaxed_volume_eV": {"solution_energy": -0.08, "barrier": -0.05}, "at_the_top": {"neighbours": {"Ni": {"count": 5, "shortest_Å": 2.3, "mean_Å": 2.38}, "Ta": {"count": 4, "shortest_Å": 2.58, "mean_Å": 2.95}}, "charge_e": 0.02, "volume_Å³": 13.7, "moment_μB": 0.0, "atoms_near": "Ni -0.95 -0.46 -2.05; Ni 1.49 -1.50 0.98; Ni -0.43 1.76 -1.49; Ni 1.71 -0.45 -1.57; Ni -1.31 1.98 0.94; Ta -0.90 -0.13 2.41; Ta 2.65 1.27 0.82; Ta -2.91 0.79 -0.58; Ta -2.36 -2.02 -0.17; Ni 0.54 2.03 2.40; Ni 0.70 3.17 0.13; Ta 2.07 2.05 -1.77; Ta -0.30 -3.34 1.03; Ta 0.68 -3.04 -1.72; Ta 1.69 -0.27 3.14"}, "moving_most_across_the_top": "the guest", "at_the_end": {"neighbours": {"Ni": {"count": 7, "shortest_Å": 2.41, "mean_Å": 2.53}, "Ta": {"count": 5, "shortest_Å": 2.63, "mean_Å": 2.98}}, "charge_e": -0.04, "volume_Å³": 13.5, "moment_μB": 0.0}, "jump_Å": 2.17, "neighbours_left_behind": 6, "other_atoms_that_moved_over_1_Å": ["Ni 2.5", "Ni 2.3", "Ni 1.6"], "band": [[0.0, 0.0], [0.0, 0.02], [0.2, 0.83], [0.3, 0.74], [0.5, 0.29], [0.4, 0.57], [0.9, 1.27], [1.6, 1.67], [2.4, 0.92], [2.2, 0.36], [2.2, 0.47]], "band's_warnings": ["neb_end_point"], "other_bands'_tops_eV": ["1.69", "2.02", "2.09", "1.95 (unfinished)"], "moved_with_spin": false, "rise_in_the_cell's_pressure_from_start_to_top_GPa": 0.53}}, {"cell": 3, "took_the_site_of_a_host_atom": "Ni", "solution_energy_eV": {"r²SCAN": -0.17, "PBEsol": -0.2, "RPBE": -0.1}, "barrier_eV": {"r²SCAN": 1.96, "PBEsol": 1.89, "RPBE": 1.66}, "top_over_the_element_eV": {"r²SCAN": 1.79, "PBEsol": 1.69, "RPBE": 1.56}, "end_over_start_eV": {"r²SCAN": 0.07, "PBEsol": 0.02, "RPBE": 0.03}, "log10_of_the_hop's_rate_per_s": {"100 °C": {"r²SCAN": -13.5, "PBEsol": -12.6, "RPBE": -9.5, "spread": 4.0}, "400 °C": {"r²SCAN": -1.5, "PBEsol": -1.0, "RPBE": 0.7, "spread": 2.2}}, "in_r²SCAN": {"start's_distance_from_the_void_Å": 1.8, "at_the_start": {"neighbours": {"Ni": {"count": 5, "shortest_Å": 2.36, "mean_Å": 2.48}, "Ta": {"count": 7, "shortest_Å": 2.7, "mean_Å": 2.93}}, "charge_e": -0.17, "volume_Å³": 14.0, "moment_μB": 0.0, "atoms_near": "Ni 0.90 0.96 -1.97; Ni 2.17 1.04 0.16; Ni -1.80 0.03 1.64; Ni 0.10 -1.59 -1.87; Ta -2.13 -1.65 -0.17; Ni -0.48 -1.99 1.79; Ta 1.47 -0.27 2.32; Ta -2.49 1.47 -0.36; Ta -0.34 2.07 2.04; Ta -1.42 0.33 -2.61; Ta 2.53 -1.42 -0.77; Ta 0.73 3.15 -0.28; Ta 0.25 -3.49 -0.17"}, "host_atoms_displaced_over_1_Å_at_the_start": {"Ni": 1}, "rise_in_the_cell's_pressure_on_insertion_GPa": 2.27, "estimated_change_at_a_relaxed_volume_eV": {"solution_energy": -0.1, "barrier": -0.07}, "at_the_top": {"neighbours": {"Ni": {"count": 4, "shortest_Å": 2.32, "mean_Å": 2.41}, "Ta": {"count": 6, "shortest_Å": 2.7, "mean_Å": 2.77}}, "charge_e": -0.36, "volume_Å³": 14.1, "moment_μB": 0.0, "atoms_near": "Ni -1.72 -0.28 1.53; Ni 1.32 -0.68 -1.82; Ni 2.30 0.69 -0.03; Ni -0.14 -2.29 1.19; Ta 1.58 -0.59 2.12; Ta -1.86 -1.89 -0.66; Ta -2.47 1.08 -0.68; Ta -0.13 2.17 1.77; Ta 0.73 2.60 -0.78; Ta -0.83 0.07 -2.69; Ta 2.67 -2.03 -0.52"}, "moving_most_across_the_top": "Ni, 2.3 Å from the guest", "at_the_end": {"neighbours": {"Ni": {"count": 5, "shortest_Å": 2.36, "mean_Å": 2.49}, "Ta": {"count": 6, "shortest_Å": 2.59, "mean_Å": 2.81}}, "charge_e": -0.32, "volume_Å³": 13.8, "moment_μB": 0.0}, "jump_Å": 2.19, "neighbours_left_behind": 6, "other_atoms_that_moved_over_1_Å": ["Ni 2.5"], "band": [[0.0, 0.0], [0.2, 0.36], [0.1, 0.9], [0.2, 0.83], [0.4, 2.11], [0.8, 1.77], [1.0, 1.35], [1.2, 1.74], [0.8, 1.83], [1.0, 1.32], [2.2, 0.17]], "other_bands'_tops_eV": ["2.65", "2.77", "3.22", "3.09 (unfinished)", "3.42 (unfinished)", "3.57 (unfinished)"], "moved_with_spin": false, "rise_in_the_cell's_pressure_from_start_to_top_GPa": 0.69}}, {"cell": 3, "solution_energy_eV": {"r²SCAN": 0.5, "PBEsol": 0.49, "RPBE": 0.56}, "barrier_eV": {"r²SCAN": 0.85, "PBEsol": 0.65, "RPBE": 0.58}, "top_over_the_element_eV": {"r²SCAN": 1.36, "PBEsol": 1.14, "RPBE": 1.14}, "end_over_start_eV": {"r²SCAN": -0.2, "PBEsol": -0.26, "RPBE": -0.24}, "log10_of_the_hop's_rate_per_s": {"100 °C": {"r²SCAN": 1.4, "PBEsol": 4.1, "RPBE": 5.1, "spread": 3.7}, "400 °C": {"r²SCAN": 6.8, "PBEsol": 8.3, "RPBE": 8.8, "spread": 2.0}}, "in_r²SCAN": {"start's_distance_from_the_void_Å": 3.0, "at_the_start": {"neighbours": {"Ni": {"count": 6, "shortest_Å": 2.31, "mean_Å": 2.4}, "Ta": {"count": 5, "shortest_Å": 2.7, "mean_Å": 2.91}}, "charge_e": 0.03, "volume_Å³": 12.6, "moment_μB": 0.0, "atoms_near": "Ni 0.45 1.78 -1.41; Ni 1.69 -1.60 0.34; Ni -2.15 -0.66 -0.69; Ni -1.10 -1.70 1.36; Ni 0.36 -0.23 2.41; Ni 1.29 1.90 1.03; Ta -2.00 1.01 1.52; Ta 2.57 0.51 -0.77; Ta -0.34 -0.41 -2.89; Ta -0.08 -2.77 -1.00; Ni 1.73 -1.46 -2.23; Ta -2.12 1.72 -1.72; Ta 2.90 -0.21 2.11"}, "host_atoms_displaced_over_1_Å_at_the_start": {"Ni": 1}, "rise_in_the_cell's_pressure_on_insertion_GPa": 2.38, "estimated_change_at_a_relaxed_volume_eV": {"solution_energy": -0.11, "barrier": 0.0}, "at_the_top": {"neighbours": {"Ni": {"count": 5, "shortest_Å": 2.33, "mean_Å": 2.44}, "Ta": {"count": 4, "shortest_Å": 2.59, "mean_Å": 2.67}}, "charge_e": -0.2, "volume_Å³": 13.3, "moment_μB": 0.0}, "moving_most_across_the_top": "the guest", "at_the_end": {"neighbours": {"Ni": {"count": 7, "shortest_Å": 2.38, "mean_Å": 2.52}, "Ta": {"count": 5, "shortest_Å": 2.62, "mean_Å": 2.91}}, "charge_e": -0.01, "volume_Å³": 13.1, "moment_μB": 0.0}, "jump_Å": 3.18, "neighbours_left_behind": 6, "other_atoms_that_moved_over_1_Å": ["Ni 2.4", "Ta 2.3", "Ni 1.7", "Ni 1.2", "Ta 1.1"], "band": [[0.0, 0.0], [0.8, 0.69], [1.4, 0.51], [1.3, -0.04], [2.3], [3.0, 0.48], [3.2, -0.13]], "band's_warnings": ["neb_end_point"], "other_bands'_tops_eV": ["1.09", "1.14", "1.22", "1.85 (unfinished)", "1.98 (unfinished)"], "moved_with_spin": false, "rise_in_the_cell's_pressure_from_start_to_top_GPa": 0.01}}], "run_times": ["a search for paths on the learned potential PET-MAD-S 1.6 (101 atoms): 2,592 s on 16 vCPUs (Intel Xeon).", "r²SCAN relaxations and elastic bands in our DFT code, for a guest in a void, 13 runs (101 atoms): 53 to 141 s each on one H100.", "searches for saddles and their ends with a learned potential, and not DFT, 6 runs (101 atoms): 74 to 160 s each on one shared H100.", "searches for lower electronic states, and single points in r²SCAN, PBEsol and RPBE, in our DFT code, 7 runs (100 to 101 atoms): 60 to 211 s each on one H100.", "r²SCAN relaxation of an element's crystal in our DFT code (4 atoms): 23 s on 8 vCPUs (AMD EPYC).", "PBEsol relaxation of an element's crystal in our DFT code (4 atoms): 18 s on 8 vCPUs (AMD EPYC).", "RPBE relaxation of an element's crystal in our DFT code (4 atoms): 18 s on 8 vCPUs (AMD EPYC).", "searches for lower electronic states, and single points in r²SCAN, PBEsol and RPBE, in our DFT code, 2 runs (100 atoms): 58 to 72 s each on one H200."]}